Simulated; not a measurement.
{"material": "amorphous In₉₂Hf₈ oxide", "family": "amorphous oxide semiconductors", "design": {"base": "In", "second": "Hf", "second_percent": 8, "third": null, "third_percent": 0, "fourth": null, "fourth_percent": 0}, "nominal_atomic_percent": {"Hf": 3.15, "In": 36.22, "O": 60.63}, "method": "One cell of this glass, which learned potentials quenched from the melt and DFT then relaxed. One cell's values scatter about the glass's. Springs kept the hot anions from pairing. So fast a quench leaves more disorder than a real glass has, and the composition may really crystallise or unmix. VASP then calculated the cells in r²SCAN+rVV10 at one k-point, without spin. A cell counts as relaxed if no force is over 0.15 eV/Å. A learned potential proposes how the ions follow a strain or a field, and directions in which it slides are pinned. That can leave one cell's modulus a fifth too high. The moduli are Voigt's averages, an upper bound. Neighbours are counted within 1.32 times the cation's usual distance to its three nearest anions, and their means are over the cations. The mean bond length averages each kind of bond's median. The formation energy is from the elements' crystals and molecules, whose runs had their own cutoff and k-meshes, with no correction. The electrons' responses are plain r²SCAN's. The spectrum is of independent electrons on a finer mesh, with the empty bands raised by HSE06's shift. Tauc's line is fitted where α is 30,000 to 200,000 per cm, and no gap is given where it ends well below the cells' lowest transitions. The index is at 633 nm, from ε∞ in a finite field, with that spectrum's dispersion.", "check_against_measurements": {"summary": "Against measurements on dense films and bulk glasses of oxides and oxynitrides, this method's mean error, and its root-mean-square error in a change, were: density 1% low and 5% (45 cases); Young's modulus 18% low and 21% (29 cases); index 1% high and 3% (34 cases); dielectric constant κ 3% low and 37% (76 cases); Tauc gap 13% low and 23% (31 cases, and 1 with no value). Over amorphous materials of all sorts, they were 1% high and 2% for 50 bond lengths, and 1% high and 13% for 53 coordination numbers. No formation energy or thermal conductivity was compared.", "properties": {"density": {"bar": "met", "least_change_taken_as_resolved": "12%"}, "Young's modulus": {"bar": "missed, with an error in a change of 21% (23% among films), against a bar of 11% and 64% for predicting no change", "least_change_taken_as_resolved": "26%"}, "refractive index": {"bar": "missed, with an error in a change of 4.1% among films, against a bar of 3.5% and 19% for predicting no change", "least_change_taken_as_resolved": "7%"}, "dielectric constant κ": {"bar": "missed, with an error in a change of 37% (45% among films), against a bar of 15% and 90% for predicting no change", "least_change_taken_as_resolved": "57%"}, "mean bond length": {"bar": "missed, with an error in a change of 2.7% among films, against a bar of 2% and 22% for predicting no change", "least_change_taken_as_resolved": "4%"}, "mean coordination number": {"bar": "missed, with an error in a change of 13% (15% among films), against a bar of 10% and 69% for predicting no change", "least_change_taken_as_resolved": "17%"}}}, "atoms_in_the_cell": {"Hf": 3, "In": 36, "O": 60}, "density_g_per_cm3": 7.131, "youngs_modulus_gpa": 118.2, "mean_coordination": 5.667, "mean_bond_length_angstrom": 2.162, "formation_energy_ev_per_atom": -1.961, "bulk_modulus_gpa": 125.287, "shear_modulus_gpa": 44.014, "failures": [], "structure_from_the_learned_potential": {"cubic_cell_side_angstrom": 10.966, "positions_angstrom": {"Hf": [[6.056, 5.939, 1.084], [10.363, 2.068, 7.159], [1.508, 10.464, 7.725]], "In": [[6.177, 1.133, 3.714], [10.623, 7.737, 8.091], [9.304, 8.175, 0.753], [2.53, 5.788, 10.477], [0.447, 5.261, 4.542], [6.005, 4.357, 4.708], [9.216, 2.777, 4.221], [3.022, 9.603, 4.684], [1.494, 1.8, 4.462], [5.365, 5.496, 8.344], [6.959, 10.514, 0.442], [9.43, 7.846, 4.931], [3.676, 0.998, 1.926], [9.558, 10.766, 2.675], [4.19, 8.861, 0.804], [7.503, 7.798, 8.894], [3.534, 6.425, 4.314], [6.437, 8.89, 3.327], [10.584, 4.93, 9.836], [9.703, 0.042, 9.762], [0.283, 2.697, 1.502], [3.554, 4.018, 2.2], [4.744, 9.826, 8.357], [7.846, 2.538, 0.872], [8.718, 5.227, 6.924], [1.398, 9.968, 0.06], [7.206, 2.164, 7.361], [2.266, 3.945, 7.124], [5.936, 7.664, 6.143], [9.227, 5.338, 1.866], [2.536, 7.006, 7.475], [1.736, 2.241, 9.797], [8.207, 10.362, 6.258], [4.122, 1.435, 6.305], [1.071, 7.387, 2.163], [4.899, 2.136, 9.532]], "O": [[3.329, 5.19, 8.552], [4.638, 8.28, 4.606], [0.327, 0.987, 8.629], [4.22, 5.085, 0.521], [7.23, 4.355, 1.658], [6.187, 6.467, 10.071], [9.26, 6.296, 8.901], [8.008, 1.679, 2.87], [4.99, 2.478, 2.66], [2.776, 10.29, 9.313], [10.333, 6.757, 3.353], [5.397, 7.665, 1.904], [8.719, 0.663, 8.043], [5.518, 10.614, 2.128], [0.544, 3.563, 8.301], [9.504, 9.868, 4.575], [10.377, 4.059, 2.996], [2.103, 5.708, 5.883], [8.917, 0.621, 0.609], [3.32, 0.569, 4.167], [3.496, 2.02, 0.046], [4.921, 5.682, 5.921], [6.562, 10.443, 4.867], [7.906, 6.801, 1.308], [0.076, 3.291, 5.523], [8.027, 9.453, 2.017], [4.406, 7.729, 7.81], [2.978, 2.967, 5.454], [8.77, 1.531, 5.811], [1.107, 6.473, 8.976], [8.047, 4.402, 5.024], [0.828, 0.735, 6.196], [0.678, 1.04, 0.217], [9.092, 8.592, 7.033], [6.602, 9.193, 7.491], [2.079, 5.485, 2.998], [5.984, 3.534, 8.442], [2.434, 7.679, 0.47], [5.927, 2.381, 5.522], [5.476, 9.498, 10.308], [0.165, 9.469, 9.333], [8.389, 9.208, 10.149], [9.621, 3.632, 0.347], [4.991, 5.294, 3.157], [1.335, 4.082, 10.93], [10.644, 6.458, 0.617], [2.142, 2.527, 2.507], [3.352, 10.413, 6.672], [2.784, 10.144, 1.583], [8.891, 3.398, 7.824], [3.101, 2.224, 8.168], [5.502, 0.858, 7.879], [10.753, 1.403, 3.215], [1.285, 8.62, 6.96], [6.524, 1.488, 10.685], [2.035, 8.006, 3.939], [10.3, 6.28, 6.116], [7.381, 7.532, 4.614], [10.92, 9.258, 1.544], [7.04, 6.342, 7.402]]}}, "structure_relaxed_by_dft": {"cubic_cell_side_angstrom": 10.944, "positions_angstrom": {"Hf": [[6.03, 5.928, 1.106], [10.343, 2.067, 7.163], [1.518, 10.443, 7.72]], "In": [[6.164, 1.131, 3.711], [10.601, 7.718, 8.063], [9.269, 8.148, 0.752], [2.517, 5.777, 10.443], [0.452, 5.249, 4.532], [5.988, 4.342, 4.649], [9.202, 2.763, 4.216], [2.971, 9.577, 4.699], [1.498, 1.799, 4.457], [5.353, 5.489, 8.348], [6.948, 10.496, 0.439], [9.412, 7.83, 4.916], [3.669, 0.994, 1.937], [9.541, 10.737, 2.665], [4.179, 8.853, 0.785], [7.476, 7.787, 8.884], [3.531, 6.416, 4.283], [6.414, 8.876, 3.32], [10.547, 4.918, 9.816], [9.692, 0.039, 9.755], [0.278, 2.681, 1.501], [3.53, 4.008, 2.158], [4.75, 9.808, 8.334], [7.819, 2.538, 0.874], [8.692, 5.224, 6.903], [1.399, 9.933, 0.062], [7.192, 2.172, 7.351], [2.26, 3.931, 7.104], [5.92, 7.64, 6.122], [9.203, 5.323, 1.883], [2.537, 6.983, 7.445], [1.739, 2.237, 9.792], [8.194, 10.344, 6.248], [4.127, 1.431, 6.279], [1.06, 7.363, 2.147], [4.881, 2.133, 9.513]], "O": [[3.321, 5.165, 8.527], [4.611, 8.278, 4.601], [0.34, 0.985, 8.622], [4.217, 5.065, 0.484], [7.214, 4.343, 1.685], [6.173, 6.465, 10.065], [9.229, 6.294, 8.889], [7.993, 1.671, 2.864], [4.977, 2.495, 2.678], [2.793, 10.279, 9.314], [10.304, 6.739, 3.339], [5.371, 7.662, 1.902], [8.722, 0.678, 8.037], [5.502, 10.604, 2.114], [0.539, 3.558, 8.287], [9.509, 9.849, 4.562], [10.369, 4.043, 2.993], [2.102, 5.693, 5.854], [8.902, 0.633, 0.616], [3.326, 0.559, 4.172], [3.494, 2.034, 0.07], [4.905, 5.663, 5.875], [6.56, 10.418, 4.856], [7.876, 6.79, 1.336], [0.076, 3.28, 5.521], [8.004, 9.436, 2.013], [4.401, 7.706, 7.811], [2.985, 2.968, 5.435], [8.752, 1.525, 5.808], [1.098, 6.453, 8.949], [8.028, 4.388, 5.007], [0.838, 0.735, 6.192], [0.678, 1.023, 0.227], [9.073, 8.577, 7.011], [6.595, 9.176, 7.468], [2.071, 5.476, 2.966], [5.987, 3.534, 8.451], [2.421, 7.672, 0.453], [5.925, 2.384, 5.511], [5.485, 9.469, 10.276], [0.179, 9.448, 9.293], [8.381, 9.201, 10.125], [9.593, 3.622, 0.345], [4.977, 5.298, 3.105], [1.331, 4.071, 10.917], [10.614, 6.434, 0.613], [2.133, 2.515, 2.509], [3.354, 10.394, 6.674], [2.773, 10.118, 1.597], [8.877, 3.404, 7.818], [3.096, 2.205, 8.152], [5.506, 0.861, 7.865], [10.735, 1.391, 3.215], [1.295, 8.604, 6.929], [6.494, 1.488, 10.668], [2.01, 7.988, 3.92], [10.288, 6.267, 6.107], [7.366, 7.502, 4.593], [10.891, 9.236, 1.528], [7.016, 6.327, 7.388]]}}, "run_times": ["melt and quench on the learned potential PET-MAD-S 1.6 (with VASP's single points, to correct its pressure), 6 runs (99 to 102 atoms): 2,195 to 8,298 s each on 16 vCPUs (AMD EPYC, Intel Xeon).", "r²SCAN+rVV10 relaxation in VASP, 5 runs (99 to 102 atoms): 444 to 5,119 s each on 16 vCPUs (AMD EPYC, Intel Xeon).", "r²SCAN response to a field in VASP, 3 runs (99 atoms): 1,280 to 3,985 s each on 16 vCPUs (AMD EPYC, Intel Xeon).", "r²SCAN+rVV10 force constants in VASP, 3 runs (99 atoms): 763 to 1,369 s each on 16 vCPUs (AMD EPYC, Intel Xeon).", "r²SCAN+rVV10 elastic constants in VASP, 5 runs (99 to 102 atoms): 1,342 to 2,944 s each on 16 vCPUs (AMD EPYC, Intel Xeon).", "HSE06 levels in VASP, 3 runs (99 atoms): 183 to 353 s each on 16 vCPUs (AMD EPYC, Intel Xeon).", "r²SCAN optical spectrum in VASP, 3 runs (99 atoms): 1,637 to 2,506 s each on 16 vCPUs (AMD EPYC)."]}